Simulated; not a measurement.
{"formula": "Rb3NaAg2H6", "space_group": "P-3m1", "property": "spin–orbit splittings at the band edges", "method": {"name": "r²SCAN with spin–orbit coupling", "program": "dft", "known_error": "In our tests on 11 semiconductors with no atom heavier than tellurium, r²SCAN's split-off energies were typically 5% under the measured ones (in Carrier and Wei, arXiv:cond-mat/0403409), while its gaps are usually too narrow, and its spin splittings have had only one test against measurement (Sakano et al., arXiv:1205.3005)."}, "notes": ["The bands, and so the gap, were made self-consistent with spin–orbit coupling, with no atom moved.", "The crystal has an inversion, which with time reversal keeps every level twofold, so no band's spins are split.", "The remaining notes are on the crystal's structure and ground state.", "The gap in r²SCAN is typically 20 to 30% too narrow, by our tests."], "values": {"r²SCAN_gap_without_the_coupling_eV": 2.18, "r²SCAN_gap_with_the_coupling_eV": 2.18, "valence_top_at": "L", "conduction_bottom_at": "Γ", "valence_spin_splitting_meV": 0, "valence_spin_splitting_coefficient_α_eV_Å": 0, "conduction_spin_splitting_meV": 0, "conduction_spin_splitting_coefficient_α_eV_Å": 0}, "structure": {"cell": {"a": 6.313, "c": 7.377}, "sites": [["Rb", "1a", 0, 0, 0], ["Rb", "2d", "1/3", "2/3", 0.2906], ["Na", "1b", 0, 0, 0.5], ["Ag", "2d", "1/3", "2/3", 0.7264], ["H", "6i", 0.1712, 0.8288, 0.7138]], "relaxed_in": "r²SCAN", "starting_structure": "a calculated one from the Alexandria database"}, "ground_state": {"method": "r²SCAN", "program": "dft", "energy_above_hull_meV_per_atom": 25, "magnetic_order": "none"}, "notes_on_the_results": {"notes": ["Without the coupling, neither edge is a threefold level that lies clear of the other bands, so no split-off energy is given."]}, "run_times": {"this_property": ["r²SCAN+SOC single point with band energies (12 atoms, 36 k-points, with a search for the band edges over many further k-points): 9 s on 16 vCPUs (Intel Xeon)."]}}